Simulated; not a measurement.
{"formula": "Sc2SbTe", "space_group": "R-3m", "property": "Mössbauer parameters", "of": {"nucleus": "121Sb"}, "method": {"name": "r²SCAN+rVV10", "program": "dft", "known_error": "In our tests its isomer shifts missed 16 measured ones by 0.5 mm/s on average, and its quadrupole couplings missed 83 measured ones of various elements, three of them Sb's, by 10% in the median."}, "notes": ["The parameters are for atoms at rest. Velocities are for the γ ray of 37.13 keV. The coupling is eQVzz, for the ground level's tabulated quadrupole moment Q of −543 mb (Stone, IAEA, INDC(NDS)-0833, 2021).", "The isomer shift is against InSb, from the density at the nucleus by a straight line that is fitted to the measured shifts of 16 sites. In our tests that line put InSb itself at +0.47 mm/s, and not at zero. How well it ranks similar crystals hasn't been tested.", "Spin–orbit coupling is left out, which can move the gradients at and beside Sb and Te. In our tests it moved some heavy elements' by next to nothing, and Bi's in Bi₂Se₃ by over half."], "caution": "The crystal's structure or ground state is in some doubt; see the notes after the results.", "structure": {"cell": {"a": 4.142, "c": 20.368}, "sites": [["Sc", "6c", 0, 0, 0.2542], ["Sb", "3a", 0, 0, 0], ["Te", "3b", 0, 0, 0.5]], "relaxed_in": "r²SCAN+rVV10", "starting_structure": "a calculated one from the Alexandria database"}, "values": {"sites": {"Sb": {"isomer_shift_mm_per_s": 1.58, "quadrupole_coupling_mm_per_s": -0.19, "Vzz_1e21_V_per_m2": 0.44, "asymmetry": 0, "Vzz_axis": "along c"}}}, "ground_state": {"method": "r²SCAN+rVV10", "program": "dft", "energy_above_hull_meV_per_atom": 34, "magnetic_order": "none"}, "notes_on_the_results": {"notes": ["By Löwdin's projections, Sb's valence shell holds 1.58 s and 4.12 p electrons, of which the p orbital along the axis of Vzz holds 1.39 electrons, and the two across it 1.37 each on average. These counts move charge from anions to cations, so they compare only between sites with like neighbours, and to about 0.03 electron. In our tests an imbalance of under 0.2 electron followed the gradient poorly. In a few test crystals an s electron was worth about −19 mm/s of shift, and a p electron +1.", "The remaining notes are on the crystal's structure and ground state.", "The crystal lies 34 meV per atom above another structure of this formula, one built by analogy with a form of Sc₂CTe, in space group P6_3/mmc."]}, "run_times": {"this_property": ["r²SCAN+rVV10 single point with electric field gradients, 2 runs (4 atoms): 10 s (4,000 k-points) and 26 s (10,976 k-points) on 16 vCPUs (AMD EPYC).", "r²SCAN+rVV10 single point (4 atoms, 2,048 k-points): 29 s on 4 vCPUs (AMD EPYC).", "Together these used 12 vCPU-minutes."]}}